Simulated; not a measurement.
{"series": "Films of ScRu3C (space group Pm-3m) with diffuse faces", "what_changes": "the face and the current's direction", "about": "These values are gathered from the members' own records, and the series may have further members that aren't given here. A pair of members is compared in the methods that have both. The methods disagree on it if two put it in opposite orders, each by more than any stated margin, and it's otherwise too close to tell if one is within that margin. Signs are counted likewise. A percentage is null where the mean size is within the margin. Agreement between methods doesn't show that they're right.", "quantities": [{"quantity": "the resistivity at 10 nm and 295 K, in µΩ cm", "methods_and_checks": ["Plane-wave PAW DFT, on perfect crystals, each at its functional's own 0 K lattice. Each film or square line is a flawless single crystal at 295 K, with the bulk's bands, and with walls that are assumed to scatter every electron diffusely. Grain boundaries, liners, surface states and confinement are left out, so the narrowest widths only show that model's limit. It's solved in the relaxation-time approximation, in which each state takes the transport time of the nearest patch of the Fermi surface in the bulk's full Boltzmann solution for scattering by phonons. A mean is over 192 evenly spread orientations, as for long grains in series. This model passed its lab check on elemental metals' films. With diffuse faces the main method differed from 16 measured rises in resistivity of thin single-crystal films, of 6 elemental metals and nearly all from one laboratory, by 39% on average (12 too low), where our limit for passing is 50%, and gave about half of the one magnet's. It differed from 12 less certain values by a factor of 1.5 on average. An earlier study of this model missed a stricter limit on more films. Lines are unchecked. No compound has a firm check. The indices count a conventional cell whose a, b and c are 4.06, 4.06 and 4.06 Å."], "members": [{"member": "(001), with the current along [100]", "r²SCAN": 22.0, "PBEsol": 26.2, "RPBE": 28.5, "r²SCAN with spin–orbit coupling": 22.7}, {"member": "(001), with the current at right angles to [100]", "r²SCAN": 22.0, "PBEsol": 26.2, "RPBE": 28.5, "r²SCAN with spin–orbit coupling": 22.7}, {"member": "(110), with the current along [001]", "r²SCAN": 20.5, "PBEsol": 24.6, "RPBE": 27.0, "r²SCAN with spin–orbit coupling": 21.1}, {"member": "(110), with the current at right angles to [001]", "r²SCAN": 17.2, "PBEsol": 21.0, "RPBE": 23.4, "r²SCAN with spin–orbit coupling": 17.8}, {"member": "(111), with the current along [10-1]", "r²SCAN": 19.1, "PBEsol": 23.2, "RPBE": 25.5, "r²SCAN with spin–orbit coupling": 19.7}, {"member": "(111), with the current at right angles to [10-1]", "r²SCAN": 19.1, "PBEsol": 23.2, "RPBE": 25.5, "r²SCAN with spin–orbit coupling": 19.7}], "agreement": {"margin": 0.2, "all methods": {"on_each_member's_sign": {"agree": 6, "disagree": 0}, "on_each_pair's_order": {"agree": 13, "disagree": 0, "too_close_to_tell": 2}}, "PBEsol against r²SCAN": {"on_each_member's_sign": {"agree": 6, "disagree": 0}, "on_each_pair's_order": {"agree": 13, "disagree": 0, "too_close_to_tell": 2}, "mean_difference": 4.08, "mean_absolute_difference_as_percent_of_the_mean_size": 20.4, "mean_absolute_difference_in_changes_between_members_as_percent_of_their_mean_size": 6.7}, "RPBE against r²SCAN": {"on_each_member's_sign": {"agree": 6, "disagree": 0}, "on_each_pair's_order": {"agree": 13, "disagree": 0, "too_close_to_tell": 2}, "mean_difference": 6.42, "mean_absolute_difference_as_percent_of_the_mean_size": 32.1, "mean_absolute_difference_in_changes_between_members_as_percent_of_their_mean_size": 5.6}, "r²SCAN with spin–orbit coupling against r²SCAN": {"on_each_member's_sign": {"agree": 6, "disagree": 0}, "on_each_pair's_order": {"agree": 13, "disagree": 0, "too_close_to_tell": 2}, "mean_difference": 0.633, "mean_absolute_difference_as_percent_of_the_mean_size": 3.2, "mean_absolute_difference_in_changes_between_members_as_percent_of_their_mean_size": 2.3}}}]}